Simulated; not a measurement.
{"material": "amorphous Ti₆₂Nb₂₃Sc₁₀Zr₅ oxide", "nominal_atomic_percent": {"Nb": 7.5, "O": 67.37, "Sc": 3.26, "Ti": 20.23, "Zr": 1.63}, "how_its_cells_were_made": "The learned potential PET-MAD-S 1.6 cooled 6 melts of about 99 atoms (starting temperature 2800 to 3400 K) at 63 to 74 K/ps, with its pressure corrected to DFT's, to 45% of their starting temperature, and then to 300 K in a few ps. VASP, in r²SCAN+rVV10 without spin, then relaxed each glass's atoms and volume at 0 K. Springs kept the hot anions from pairing. So fast a quench leaves more disorder than a real glass has, and the composition may really crystallise or unmix.", "cells": 6, "density": {"method": "The volume that VASP's r²SCAN+rVV10 gave after the learned potential's quench.", "known_error": "It was 4% from the measured density (root mean square) in 45 oxide glasses and dense films.", "g_per_cm3": 4.26}, "thermal_conductivity": {"method": "Calculated by the harmonic theory of Allen and Feldman, in r²SCAN+rVV10 without spin, by our plane-wave PAW DFT code. That relaxed each cell's atoms again at its volume, to 0.003 eV/Å, and found its force constants by perturbation theory, at 500 eV and Γ. They were interpolated to 4×4×4 wavevectors, with the long-ranged forces of the Born charges. A mode's diffusivity sums its couplings to the others by the heat flux, and we gave that sum's delta function a Gaussian's standard deviation of 1.2 meV, which is four spacings of the lower half of the modes. The modes have Bose–Einstein statistics, and the structure is frozen at every temperature. Anharmonicity, the long free paths of sound waves, any electrons' heat and a film's interfaces are left out.", "known_error": "It usually reads low, and it failed its check on films. For about 55 bulk oxide glasses at room temperature, it gave a median 0.8 of the measured value, and 0.65 to 1.1 for eight in ten. About a quarter of those were measured as diffusivities, which we multiplied by our own heat capacities. For 19 oxide and nitride films the median was 0.8 too, but that range was 0.5 to 1.6, and it predicted the changes between one laboratory's films no better than assuming none. In–Zn and In–Ga–Zn oxides read 0.45 to 0.75, and no oxide of Hf or Zr could be checked. Other temperatures are nearly unchecked, and the cold values can be much lower still, as Si₃N₄'s was at 100 K.", "numerical_tests": "In tests on three to fourteen oxide cells each, other k-points, a higher cutoff or HSE06 moved the value at 300 K by under 2%. Twice the atoms moved Al₂O₃'s by 2%, and SiO₂'s by −1 ± 8%. VASP's force constants, with our own sum, agreed within 3% in two cells.", "at_300_k_w_per_m_k": 1.11, "its_standard_error_over_the_cells": 0.03, "by_cell_at_300_k_w_per_m_k": {"1": 1.17, "2": 1.05, "3": 1.03, "4": 1.15, "5": 1.04, "6": 1.21}, "thermal_diffusivity_at_300_k_mm2_per_s": 0.432, "by_temperature_w_per_m_k": {"100 K": 0.508, "150 K": 0.739, "200 K": 0.906, "250 K": 1.02, "300 K": 1.11, "400 K": 1.22, "500 K": 1.28, "600 K": 1.31}}, "minimum_thermal_conductivity": {"method": "Cahill and Pohl's formula, for comparison, with the speeds of sound from Voigt's averages of VASP's r²SCAN+rVV10 elastic constants. For those a learned potential proposed how the ions follow a strain.", "known_error": "For about 75 oxides and nitrides, the value at 300 K was a median 1.0 times the measured one, and 0.7 to 1.6 for eight in ten. Such cells' Young's moduli average about a fifth under the measured ones, so the speeds are probably a tenth low.", "longitudinal_and_transverse_speeds_km_per_s": [5.96, 3.18], "at_300_k_w_per_m_k": 1.1, "at_high_temperature_w_per_m_k": 1.3}, "thermodynamics": {"method": "Our harmonic sums over the same r²SCAN+rVV10 modes of our DFT code, at constant volume.", "known_error": "They weren't checked against measurements. They leave out anharmonicity, expansion, the glass transition and the configurational entropy.", "heat_capacity_j_per_g_k": {"100 K": 0.221, "150 K": 0.356, "200 K": 0.463, "250 K": 0.543, "300 K": 0.602, "400 K": 0.679, "500 K": 0.723, "600 K": 0.75}, "vibrational_entropy_at_300_k_j_per_k_and_mole_of_atoms": 17.7, "zero_point_energy_mev_per_atom": 73.3}, "vibrations": {"method": "Our sums over the same harmonic r²SCAN+rVV10 modes and Allen–Feldman diffusivities of our DFT code, with the cells pooled. A participation ratio is 1 where all atoms share a mode's energy equally.", "known_error": "They weren't checked against measurements. In four cells of various glasses, VASP's wavenumbers agreed within about 5 cm⁻¹ (root mean square). So small a cell describes the lowest band poorly, and overstates a localised mode's participation ratio.", "columns": ["per cent of the modes", "their mean diffusivity in mm²/s", "per cent of the conductivity at 300 K", "their mean participation ratio at Γ", "per cent of the infrared intensity at Γ, by the Born charges of every cell"], "by_wavenumber_per_cm": {"0 to 50": [1.0, 1.399, 4.2, 0.22, 0.1], "50 to 100": [4.5, 0.72, 10.1, 0.31, 0.8], "100 to 150": [7.2, 0.55, 12.1, 0.39, 1.7], "150 to 200": [8.8, 0.49, 12.8, 0.44, 3.3], "200 to 250": [9.3, 0.468, 12.5, 0.47, 6.4], "250 to 300": [8.9, 0.43, 10.5, 0.48, 10.0], "300 to 350": [8.6, 0.396, 8.9, 0.47, 9.6], "350 to 400": [7.9, 0.356, 6.8, 0.46, 10.2], "400 to 450": [7.4, 0.323, 5.4, 0.43, 8.9], "450 to 500": [6.9, 0.296, 4.2, 0.4, 10.9], "500 to 550": [6.0, 0.288, 3.3, 0.36, 9.7], "550 to 600": [5.1, 0.287, 2.6, 0.31, 7.4], "600 to 650": [4.4, 0.286, 2.0, 0.31, 7.3], "650 to 700": [3.2, 0.267, 1.2, 0.28, 4.6], "700 to 750": [2.4, 0.29, 0.9, 0.28, 2.8], "750 to 800": [2.5, 0.344, 1.0, 0.27, 1.7], "800 to 850": [2.4, 0.357, 0.8, 0.22, 1.9], "850 to 900": [1.9, 0.301, 0.5, 0.17, 1.5], "900 to 950": [1.4, 0.22, 0.2, 0.11, 1.1], "950 to 1000": [0.3, 0.204, 0.0, 0.05, 0.3]}}, "dielectric_response": {"method": "Perturbation theory in r²SCAN+rVV10 by our DFT code, on a shifted 2×2×2 mesh, with the ions' part from the harmonic modes at Γ. One soft mode can dominate that part in a cell, so these are medians over every cell.", "known_error": "These weren't themselves checked against measurements. In 356 oxide cells both constants were a median 2% above those of a method in VASP, whose static constant erred by about 25% against measured oxides. That one was 1.6 to 1.8 times too high for five of nine films with much La or Zr, and only 0.4 to 0.6 of the four highest measured constants, those of Nb₂O₅, SrTa₂O₆, LaLuO₃ and a bismuth borate.", "electronic_dielectric_constant": 5.25, "static_dielectric_constant": 30.2, "mean_born_charges_e": {"Nb": 6.57, "O": -2.63, "Sc": 4.23, "Ti": 5.17, "Zr": 5.72}}, "run_times": ["r²SCAN+rVV10 relaxation, perturbation theory with a field and Allen–Feldman sums in our DFT code, 6 runs (98 to 101 atoms): 482 to 610 s each on 16 vCPUs (AMD EPYC)."]}